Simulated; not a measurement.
{"formula": "Sc2RhB6", "space_group": "Pbam", "property": "vacancy", "of": {"defect": "B vacancy", "site": ["B", "4h", 0.0201, 0.287, 0.5], "charge": 0}, "method": {"name": "r²SCAN supercell, relaxed in a fixed cell", "program": "dft", "known_error": "In 25 pure metals the vacancy's energy was 0.3 eV from the measured one on average and up to 1.1 eV off; no alloy or metallic compound was checked, and of magnetic compounds only two oxides, whose O vacancies were 0.3 and 0.9 eV too high."}, "notes": ["It is in a supercell of 108 atoms that repeats every 9.5 Å.", "In the compound the chemical potential of B is at most its element's, and wherever it is lower, the vacancy costs less by as much.", "An element's sites are numbered in the order in which the structure lists them."], "values": {"formation_energy_with_its_atom_put_in_its_element_eV": 2.01, "the_same_with_no_atom_moved_eV": 2.21, "element_as": "α-rhombohedral B (space group R-3m)", "change_of_net_moment_muB": 0.0}, "structure": {"cell": {"a": 8.9, "b": 11.182, "c": 3.452}, "sites": [["Sc", "4g", 0.0558, 0.1261, 0], ["Sc", "4g", 0.1814, 0.4144, 0], ["Rh", "4g", 0.1406, 0.6803, 0], ["B", "4h", 0.0201, 0.287, 0.5], ["B", "4h", 0.0541, 0.5637, 0.5], ["B", "4h", 0.1034, 0.972, 0.5], ["B", "4h", 0.1314, 0.8187, 0.5], ["B", "4h", 0.204, 0.2377, 0.5], ["B", "4h", 0.2478, 0.0782, 0.5]], "relaxed_in": "r²SCAN", "starting_structure": "a calculated one from the Materials Project"}, "ground_state": {"method": "r²SCAN", "program": "dft", "energy_above_hull_meV_per_atom": 0, "magnetic_order": "none"}, "notes_on_the_results": {"notes": ["Of the sites that DFT relaxed, the cheapest is B1.", "Relaxing moves the nearest atoms: 3 B by 0.06 Å outwards on average.", "A learned potential (PET-OMat) gave DFT its first guesses, and found no other low minimum by pushing the atoms around this vacancy. Also relaxed: B2, 0.10 eV higher (its largest move is B's 0.07 Å); B4, 0.11 eV higher (its largest move is B's 0.13 Å); B6, 0.12 eV higher (its largest move is B's 0.16 Å); B5, 0.14 eV higher; B3, 1.04 eV higher. Part of that comparison is only on the relaxation's coarser k-points."]}, "run_times": {"this_property": ["The learned potential PET-OMat, relaxations of a supercell with a vacancy (107 atoms, 6 defect positions): 79 s on 16 vCPUs (AMD EPYC).", "r²SCAN relaxation in a fixed cell, 7 runs (16 k-points): from 41 s to 2.7 min (both of those: 107 atoms, 5 steps) on 16 vCPUs, summing to 8.7 min.", "r²SCAN single point, 24 runs: from 34 s (107 atoms, 16 k-points) to 12 min (107 atoms, 144 k-points) on 16 vCPUs, summing to 52 min.", "r²SCAN single point (36 atoms, 48 k-points): 26 s on 4 vCPUs (Intel Xeon).", "Together these used 17 vCPU-hours.", "Its runs, timed or not, include those on the perfect crystal, but not any shared ones behind its element's energy."]}}